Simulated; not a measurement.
{"formula": "KSbO3", "space_group": "R-3", "property": "lattice thermal conductivity", "of": {"temperature_K": 300}, "method": {"name": "the phonons' Boltzmann equation with three-phonon, four-phonon and isotope scattering, and wave-like tunnelling between branches, on forces from r²SCAN", "program": "The DFT code, phono3py 4.13 and FourPhonon 1.3, with our own scripts for the force constants", "known_error": "In our test of r²SCAN near 300 K on 44 crystals that are bonded in three dimensions, it lay typically 13% above single crystals' measured values and 50% above polycrystals', and one in ten was off by a factor of 2."}, "notes": ["The crystal is taken as perfectly ordered, and any mixing of its elements on one kind of site, as in a solid solution, would usually lower the conductivity, and greatly if their masses differ widely.", "The conductivity is a mean over directions, for the perfect lattice as it is at 0 K, whether or not that survives to this temperature.", "The force constants were fitted to the forces in 142 randomly displaced supercells, with Born charges found by perturbation theory with r²SCAN.", "The strongest bonds set the cubic forces' share, which says little of a loosely held atom.", "The carriers' medians are weighted by the heat that each mode carries, and that of the free path needn't be the product of the other two. These medians follow whichever modes still carry the heat, so more scattering can raise them.", "The carriers' speed along a direction is only its part that way, and the figures that name no direction are of the mean.", "Branches are counted from the lowest at each wavevector.", "The phonons' mesh has 1,089 wavevectors, and a listed mode's share of the heat is that of all its equivalent wavevectors together. The modes nearest Γ also stand for the longer waves that the mesh misses, so their shares, and those of the lowest frequencies, depend on the mesh.", "Tunnelling between branches is in the conductivity, and is left out of the shares of the heat and of the medians.", "Wavevectors q are in the reciprocal axes of the conventional cell.", "The values leave out spin–orbit coupling.", "The remaining notes are on the crystal's structure and ground state.", "A real form can lie above another if it is made at high pressure or temperature. DFT can also misrank two forms, as r²SCAN puts rutile above anatase, and hcp Co above bcc.", "The gap in r²SCAN is typically 20 to 30% too narrow, by our tests."], "caution": "The crystal's structure or ground state is in some doubt; see the notes after the results.", "structure": {"cell": {"a": 5.397, "c": 18.313}, "sites": [["K", "6c", 0, 0, 0.1416], ["Sb", "6c", 0, 0, 0.336], ["O", "18f", 0.0049, 0.4, 0.9379]], "relaxed_in": "r²SCAN", "starting_structure": "a calculated one from the Materials Project"}, "values": {"conductivity_W_per_m_K": 6.4, "conductivity_by_axis_W_per_m_K": {"a": 8.2, "b": 8.2, "c": 2.7}, "isotopically_pure_conductivity_W_per_m_K": 6.4, "conductivity_in_100_nm_grains_W_per_m_K": 4.1, "conductivity_by_axis_within_one_100_nm_grain_W_per_m_K": {"a": 5.3, "b": 5.3, "c": 1.8}, "frequency_below_which_heat_is_carried_in_100_nm_grains_cm-1": {"50%": 75, "90%": 277}, "percent_of_heat_by_the_lowest_three_branches_in_100_nm_grains": 71, "lattice_thermal_diffusivity_mm2_per_s": 3.1, "isochoric_heat_capacity_MJ_per_m3_K": 2.08, "heat_carriers": {"median_free_path_nm": 37, "median_speed_km_per_s": 3.1, "median_lifetime_ps": 12, "percent_of_heat_capacity_that_carries_half_the_heat": 0.98}, "heat_carriers_along_the_best_direction": {"median_speed_km_per_s": 2.6, "median_lifetime_ps": 11, "percent_of_heat_capacity_that_carries_half_the_heat": 0.64}, "heat_carriers_along_the_worst_direction": {"median_speed_km_per_s": 1.9, "median_lifetime_ps": 14, "percent_of_heat_capacity_that_carries_half_the_heat": 0.36}, "frequency_below_which_heat_is_carried_cm-1": {"50%": 66, "90%": 197}, "percent_of_heat_by_frequency_cm-1": {"0 to 50": 39, "50 to 100": 40, "100 to 150": 7, "150 to 200": 4, "200 to 250": 2, "250 to 300": 3, "over 300": 5}, "percent_of_heat_by_branch": {"1": 18, "2": 26, "3": 36, "4": 2, "5": 2, "6": 1, "7 to 30": 14}, "modes_that_carry_the_most_heat": [{"branch": 3, "at": "q = (1/11, 0, 0)", "equivalent_wavevectors": 6, "frequency_cm-1": 41, "speed_km_per_s": 6.3, "lifetime_ps": 66, "percent_of_heat": 11.2}, {"branch": 2, "at": "q = (1/11, 0, 0)", "equivalent_wavevectors": 6, "frequency_cm-1": 22, "speed_km_per_s": 3.3, "lifetime_ps": 70, "percent_of_heat": 3.4}, {"branch": 3, "at": "q = (1/11, 1/11, 0)", "equivalent_wavevectors": 6, "frequency_cm-1": 69, "speed_km_per_s": 5.8, "lifetime_ps": 27, "percent_of_heat": 2.9}, {"branch": 3, "at": "q = (2/11, 0, 0)", "equivalent_wavevectors": 6, "frequency_cm-1": 81, "speed_km_per_s": 5.9, "lifetime_ps": 21, "percent_of_heat": 2.1}, {"branch": 3, "at": "q = (0, 1/11, 1/3)", "equivalent_wavevectors": 6, "frequency_cm-1": 44, "speed_km_per_s": 5.6, "lifetime_ps": 17, "percent_of_heat": 2.0}, {"branch": 3, "at": "q = (1/11, 0, 1/3)", "equivalent_wavevectors": 6, "frequency_cm-1": 46, "speed_km_per_s": 5.8, "lifetime_ps": 16, "percent_of_heat": 2.0}, {"branch": 3, "at": "q = (1/11, 1/11, 1/3)", "equivalent_wavevectors": 6, "frequency_cm-1": 68, "speed_km_per_s": 5.5, "lifetime_ps": 19, "percent_of_heat": 1.8}, {"branch": 2, "at": "q = (0, 1/11, 1/3)", "equivalent_wavevectors": 6, "frequency_cm-1": 28, "speed_km_per_s": 3.1, "lifetime_ps": 44, "percent_of_heat": 1.6}], "heat_capacity_weighted_anharmonic_linewidth_percent_of_frequency": 1.6, "cubic_forces_at_classical_thermal_displacements_percent_of_harmonic": 14, "four_phonon_percent_of_heat_carrying_phonons_scattering": 5, "tunnelling_percent_of_conductivity": 3}, "ground_state": {"method": "r²SCAN", "program": "dft", "energy_above_hull_meV_per_atom": 6, "magnetic_order": "none"}, "notes_on_the_results": {"notes": ["The conductivity would be 5% higher without four-phonon scattering, and unchanged in the relaxation-time approximation.", "Our own correction for the longest sound waves, which phono3py's mesh samples poorly, gives 12% of the conductivity.", "The grains' walls are taken to scatter every phonon. The conductivity in grains includes 0.21 W/(m K) of tunnelling, which was calculated again with the walls' scattering added to the modes' widths. The values by axis within one grain include tunnelling.", "Tunnelling isn't calculated again for the mean values without four-phonon scattering and with one isotope of each element, but is held at 0.21 W/(m K).", "By the fitted force constants, the lowest optical mode at Γ is 132 cm⁻¹, moving the atoms mostly perpendicular to c, with 81% of its kinetic energy on K and 15% on Sb; and the lowest mode of the waves that double the cell, at q = (0, 0, 3/2), is 47 cm⁻¹, moving the atoms mostly perpendicular to c, with 70% of its kinetic energy on Sb and 25% on O. A mode can be low because its atoms are heavy, so these shares needn't show which atom is held most loosely.", "A separate calculation of its harmonic spectrum, by frozen waves, found no imaginary mode at its own wavevectors.", "The remaining notes are on the crystal's structure and ground state.", "The crystal lies 6 meV per atom above another structure of this formula, a measured one (COD 1011292) in space group Pn-3."]}, "run_times": {"this_property": ["Drawing of randomly displaced supercells: 2 s on 4 vCPUs (Intel Xeon).", "r²SCAN single point, 132 runs: from 9 s (30 atoms, 6 k-points) to 21 s (50 atoms, 6 k-points) on 4 vCPUs (AMD EPYC), summing to 36 min.", "r²SCAN single point, 14 runs (50 atoms): from 7 s to 10 s (both of those: 2×2×2 k-mesh) on 16 vCPUs (AMD EPYC), summing to 1.9 min.", "r²SCAN DFPT permittivity and Born charges with their ground state (10 atoms, 81 k-points, further k-points of its own for the field's response): 9 s on 16 vCPUs (AMD EPYC).", "phono3py and FourPhonon, phonon Boltzmann transport with three-phonon scattering and randomly sampled four-phonon processes, after a fit of force constants to given forces (10 atoms, 1,089 three-phonon q-points): 4.4 min on 16 vCPUs (AMD EPYC).", "Together these used 4.1 vCPU-hours."]}}